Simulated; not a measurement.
{"formula": "CaCoBN", "space_group": "P4/nmm", "property": "orbital make-up of the electronic states", "method": {"name": "r²SCAN, with Löwdin's projections of the states", "program": "our DFT code", "known_error": "In our tests on 61 crystals, our DFT code and VASP agreed within 0.05 eV on a centre and 1 point on a share nine times in ten, but another choice of orbitals often changes a share by 10 to 60% of itself, and typically moves a centre by 0.1 eV, or by 0.3 for an early metal's d and 0.7 for a metal's p."}, "notes": ["Our DFT code projects the states on free atoms' orbitals, made orthogonal by Löwdin's method, and our own script averages over energy, so counts and shares are approximate.", "A shell's centre is the mean energy of the middle 80% of its filled states, over all its element's atoms, and its marks are the means around their 10% and 90% points. Its count includes its share of the bonds, so a formally empty shell has one too.", "What a shell has below the lowest energy that is counted, as in the 2s bands of N, O and F, is left out, so its count can be short.", "Energies are from the Fermi level, and states are counted down to −12 eV. A shell may have gaps between its marks, so its centre is a mean and needn't be a level. Weight in a distant band can pull a mark far out, and the centre too.", "Densities of states are of both spins, and are converged to about 5%, except beside narrow peaks and in dips. Those at the Fermi level are averaged over about 0.1 eV, so beside a steep edge they take in its tail.", "The rest of the states lies in shells that aren't named, such as most elements' outer s, or in no orbital, as between the atoms. Most metals' empty p shells aren't projected on, so their neighbours' counts and shares take in part of that weight.", "The empty d shell of Ca is projected on for the shares, and not for the counts.", "The d shell of Ca is wide enough to take in part of the neighbours' states, so its weight at the Fermi level can be too high.", "The remaining notes are on the crystal's structure and ground state.", "r²SCAN can give a metal moments that are too large, or that the real one lacks, and can choose the wrong order.", "r²SCAN puts the magnetic metals Cr, Fe and Co too low in energy beside many of their compounds, so this crystal's energy above the hull may be too high."], "caution": "The crystal's structure or ground state is in some doubt; see the notes after the results.", "structure": {"origin_choice": 2, "cell": {"a": 3.46, "c": 7.863}, "sites": [["Ca", "2c", 0.25, 0.25, 0.3444], ["Co", "2a", 0.75, 0.25, 0], ["B", "2c", 0.25, 0.25, 0.8328], ["N", "2c", 0.25, 0.25, 0.6577]], "relaxed_in": "r²SCAN", "starting_structure": "a calculated one from the Alexandria database"}, "values": {"filled_shells": {"Co 3d": {"electrons_per_atom": 7.8, "centre_eV": -2.39, "lower_mark_eV": -4.6, "upper_mark_eV": -0.9}, "B 2p": {"electrons_per_atom": 2.3, "centre_eV": -4.54, "lower_mark_eV": -7.0, "upper_mark_eV": -2.0}, "N 2p": {"electrons_per_atom": 4.4, "centre_eV": -3.83, "lower_mark_eV": -6.0, "upper_mark_eV": -1.5}}, "states_at_the_fermi_level_per_eV_per_atom": 0.32, "mean_states_per_eV_per_atom_in_ranges_from_the_fermi_level": {"−1.5 to 0 eV": 0.44, "−0.3 to 0 eV": 0.28, "0 to 0.3 eV": 0.47, "0 to 1.5 eV": 0.35}, "shares_at_the_fermi_level_percent": {"Co 3d": 66, "B 2p": 13, "N 2p": 10, "Ca 3d": 5, "the rest": 6}, "states_at_the_fermi_level_per_eV_per_atom_of_its_element": {"Ca 3d": 0.068, "Co 3d": 0.85, "B 2p": 0.17, "N 2p": 0.13}}, "ground_state": {"method": "r²SCAN", "program": "our DFT code", "energy_above_hull_meV_per_atom": 47, "magnetic_order": "antiferromagnetic"}, "notes_on_the_results": {"notes": ["Within 1.5 eV of the Fermi level the density of states, per eV and atom and averaged over about 0.1 eV, is highest (0.77) at −1.15 eV. Within 1.5 eV of the Fermi level it is lowest (0.23) at +0.90 eV.", "The remaining notes are on the crystal's structure and ground state.", "Without a U, r²SCAN may turn an insulating nitride with moments into a metal: in our tests HSE06 opened a gap of over 0.3 eV in 12 of 40 such metals."]}, "run_times": {"this_property": ["Our DFT code, r²SCAN single point with density of states, 2 runs (16 atoms, 300 k-points, 1,805-point k-mesh for the density of states, spin-polarised): 26 to 28 s each on 16 vCPUs (AMD EPYC).", "Of these, the runs added for the analysis of the shells (methods run: r²SCAN) used 6.9 vCPU-minutes.", "Of these, the runs added for the analysis of the Fermi level (methods run: r²SCAN) used 7.5 vCPU-minutes.", "A calculation may also rest on runs that weren't added for it."]}}